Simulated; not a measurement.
{"formula": "Cs2OsCl4F2", "space_group": "I4/mmm", "property": "refractive index and optical absorption", "method": {"name": "r²SCAN+rVV10 by independent particles, moved to HSE06's gap, without excitons, local fields, phonons or spin–orbit coupling", "program": "dft", "known_error": "We have no test on magnets, and in our tests on 54 other crystals with direct gaps over 1.2 eV, it missed the refractive index measured below the gap by 3% on average."}, "notes": ["Spin–orbit coupling, which is left out, may change the gap and this spectrum.", "The onsets share the error of HSE06's gap. In our one test on a magnet of a 4d or 5d metal HSE06's gap was about 2 eV wider than the measured one, and in 44 magnetic insulators of 3d metals it missed by 0.7 eV on average.", "The remaining notes are on the crystal's structure and ground state.", "Without a U, the gap in r²SCAN+rVV10 of a compound with moments on an open d shell can be several times too narrow.", "With spin–orbit coupling a gap in r²SCAN+rVV10 is usually too narrow, so it needn't be nearer the real one than the gap without.", "The magnetic orders were compared without spin–orbit coupling, which is strong on Os, and can change which is lowest.", "r²SCAN+rVV10 can choose the wrong magnetic order, or give one to a crystal that really has none."], "caution": "Some of these results are doubtful; see the notes after them.", "values": {"refractive_index_at_long_wavelengths": 1.74, "electronic_permittivity": 3.02, "refractive_index_at_589_nm": 1.77, "refractive_index_at_589_nm_by_polarisation": {"across c": 1.8, "along c": 1.7}, "birefringence_at_long_wavelengths": 0.097, "birefringence_at_589_nm": 0.109, "abbe_number": null, "onset_of_direct_absorption_at_1_per_μm_eV": 3.24, "onset_above_band_gap_eV": 1.13, "onset_of_direct_absorption_at_10_per_μm_eV": 4.89, "direct_absorption_at_589_nm_per_μm": 0, "efficiency_of_an_ideal_solar_cell_0.5_μm_thick_by_direct_absorption_percent": 1.1}, "structure": {"cell": {"a": 6.994, "c": 10.011}, "sites": [["Cs", "4d", 0, 0.5, 0.25], ["Os", "2a", 0, 0, 0], ["Cl", "8h", 0.238, 0.238, 0], ["F", "4e", 0, 0, 0.1912]], "relaxed_in": "r²SCAN+rVV10", "starting_structure": "a calculated one, made by putting other elements into a structure from the Materials Project or the Crystallography Open Database and relaxing it with the learned potential PET-OMat"}, "ground_state": {"method": "r²SCAN+rVV10", "program": "dft", "energy_above_hull_meV_per_atom": 5, "magnetic_order": "antiferromagnetic"}, "notes_on_the_results": {"notes": ["Every transition is moved up by 1.27 eV, which makes the least direct gap 2.13 eV, as in HSE06. The band gap in HSE06 is 2.10 eV, and without phonons nothing is absorbed between the two.", "The transition across r²SCAN+rVV10's least direct gap is forbidden or nearly so: its Kane energy 2|p|²/m is under 0.01 eV. No transition at that point up to 3.0 eV higher has a mean Kane energy of 1 eV.", "Direct absorption that is under 1 per μm, but can still matter in a thick piece, begins at the least direct gap of 2.13 eV.", "Up to 9 eV, the mean ε₂, smoothed by 0.1 eV, has peaks of 0.12 at 3.3 eV, 2.0 at 5.0 eV, 3.5 at 7.1 eV and 2.5 at 8.2 eV.", "The mean index rises by 0.0260 from 656 to 486 nm, for an Abbe number of 29.6, which doesn't count, since the crystal absorbs at or near those wavelengths.", "Sunlight (AM1.5G) offers 12.4 mA/cm² above the band gap of 2.10 eV, of which a film 500 nm thick on a mirror, with no reflection at its front, absorbs 0.7. With only the radiative loss of a perfect absorber with that gap, a film's efficiency would be 1.1%. That is as uncertain as the absorption near the edge.", "The shift exceeds the gap that it corrects, so the strength of the absorption near the edge is uncertain. Where that absorption is strong, the index is uncertain too, even at long wavelengths. In a magnet one shift for all transitions is crude, and those within an ion's own shell, which colour many such crystals, are missing. If p, d or f levels of Os form a band edge, spin–orbit coupling mixes them, which can brighten a weak or forbidden transition, though not one that parity forbids.", "The remaining notes are on the crystal's structure and ground state.", "By the formula's charges, its Os has four 5d electrons, and in an octahedron spin–orbit coupling usually leaves such an ion with no moment (J = 0). So the real crystal may well have no moments on Os, and no order of them. In our tests K₂OsBr₆ and Ba₂YIrO₆ kept their moments even with the coupling, though both are really non-magnetic (Warzanowski et al., doi:10.1103/PhysRevB.108.125120, 2023; and Hammerath et al., arXiv:1707.06027, 2017)."]}, "run_times": {"this_property": ["HSE06 single point with band energies (18 atoms, 18 k-points, bands at 4 k-points, spin-polarised): 34 s on 16 vCPUs (AMD EPYC).", "r²SCAN+rVV10 single point with independent-particle optics (18 atoms, 100 k-points, 50-point k-mesh for the optics, 174 bands, k·p interpolation between the k-points, spin-polarised): 2.0 min on 16 vCPUs (AMD EPYC).", "r²SCAN+rVV10 single point with independent-particle optics (18 atoms, 100 k-points, 1 k-point for the optics, 38 empty bands, spin-polarised): 63 s on 16 vCPUs (Intel Xeon).", "Together these used 58 vCPU-minutes."]}}